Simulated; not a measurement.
{"formula": "Al2O3", "space_group": "R-3c", "property": "a dopant's or impurity's charge states, levels and formation energy", "of": {"defect": "N on O's site"}, "series": ["Guests on O's site in Al2O3 (R-3c)", "N on O's site in different crystals"], "results": {"r²SCAN": {"method": {"name": "r²SCAN supercell at one k-point, searched from several starting structures in PBEsol, corrected for its size, and set against HSE06's band edges, with the energies of the states that are stable or nearly so from a larger supercell of 190 atoms", "program": "VASP 6.6.1 for the supercells and the alignment of the band edges, and our DFT code for the host's permittivities, gap in HSE06 and competing phases, with our own scripts for the search, the relaxations and the size correction", "known_error": "As it's run here, 23 levels of single acceptors were 0.20 eV from measured ones on average, or 48% of their mean depth, and mostly too deep. It gave no value for 1 more, which may be the harder ones. The tests of the method as it's run here weren't blind: the calculation, and our rules for which values count, were refined after results on those cases had been seen, though nothing was fitted to them. With earlier builds and no larger supercell, a blind test missed our pass mark on 15 acceptors, whose depths were 0.20 eV from measured ones on average (75% of the mean depth), and mostly too large. Formation energies were checked only for 8 interstitial 3d metals in Si, and were 0.43 eV (16%) from measured ones on average, and mostly too low.", "formation_energies": "They are VASP's, all lowered by 0.01 eV, which is our DFT code's difference from it on single points at a charge of −1, each with its own elements. That is because VASP's PAW files here are lighter. At a charge of +5 the shifted energy still lies about 0.30 eV above our DFT code's."}, "values": {"host_band_gap_in_HSE06_eV": 8.11, "stable_charges": null, "transition_levels": [{"charges": "+5/+4", "above_valence_band_eV": 1.05, "below_conduction_band_eV": 7.06}, {"charges": "+4/+3", "above_valence_band_eV": null, "below_conduction_band_eV": null}, {"charges": "+3/+1", "above_valence_band_eV": null, "below_conduction_band_eV": null}, {"charges": "+1/0", "above_valence_band_eV": 1.4, "below_conduction_band_eV": 6.71}, {"charges": "0/-1", "above_valence_band_eV": 3.15, "below_conduction_band_eV": 4.96}], "formation_energy_with_fermi_level_at_valence_band_top_eV": {"+5": -3.56, "+4": -2.51, "+3": null, "+2": 0.27, "+1": 1.2, "0": 2.6, "-1": 5.75}, "formation_energy_with_fermi_level_in_mid_gap_eV": 1.69, "growth_for_these_energies": {"favours_the_defect": "most", "chemical_potentials_from_elements_at_0_K_eV": {"N": -1.03, "O": -4.03}, "in_equilibrium_with": ["N₂ gas at 1000 K and 1 bar", "solid AlN from the Materials Project"]}, "unpaired_electrons": {"+5": 0, "+4": 1, "+3": 0, "+1": 2, "0": 1, "-1": 0}}, "bader_charges": {"method": "Bader's partition of r²SCAN's density in our DFT code, on VASP's structures and spins, in units of e. They are usually much smaller than formal charges.", "by_the_cell's_charge": {"+5": {"guest": 0.54, "atom_that_it_replaces": -1.73, "nearest_neighbours": [{"element": "O", "count": 2, "mean_charge": -0.77, "in_the_perfect_crystal": -1.73}]}, "+4": {"guest": 0.2, "atom_that_it_replaces": -1.73, "nearest_neighbours": [{"element": "O", "count": 2, "mean_charge": -0.99, "in_the_perfect_crystal": -1.73}]}, "+1": {"guest": -1.18, "atom_that_it_replaces": -1.73, "nearest_neighbours": [{"element": "Al", "count": 4, "mean_charge": 2.59, "in_the_perfect_crystal": 2.6}]}, "0": {"guest": -1.77, "atom_that_it_replaces": -1.73, "nearest_neighbours": [{"element": "Al", "count": 4, "mean_charge": 2.59, "in_the_perfect_crystal": 2.6}]}, "−1": {"guest": -2.44, "atom_that_it_replaces": -1.73, "nearest_neighbours": [{"element": "Al", "count": 4, "mean_charge": 2.58, "in_the_perfect_crystal": 2.6}]}}}, "second_code": {"method": "Our DFT code repeated the stable states in r²SCAN as single points on VASP's structures and spins, with its own PAW files and its own energies of the elements. It then searched each for a lower electronic state, with the spin free and the atoms held. The structures, the band edges, any change in a larger supercell and any hydrogen-like estimate are taken from the first calculation, so those aren't checked.", "levels_above_valence_band": {"(+5/+4)": {"VASP_eV": 1.05, "dft_eV": 1.17, "difference_as_percent_of_the_gap": 1.5}, "(+1/0)": {"VASP_eV": 1.4, "dft_eV": 1.41, "difference_as_percent_of_the_gap": 0.2}, "(0/−1)": {"VASP_eV": 3.15, "dft_eV": 3.11, "difference_as_percent_of_the_gap": -0.4}}, "formation_energy_from_the_elements_in_mid_gap": {"VASP_eV": 4.69, "dft_eV": 4.69, "difference_as_percent": -0.1}, "search_by_charge": {"+5": "It found no state more than 0.05 eV lower.", "+4": "It found no state more than 0.05 eV lower.", "+1": "It found no state more than 0.05 eV lower.", "0": "It found no state more than 0.05 eV lower.", "−1": "It found no state more than 0.05 eV lower."}}, "g0w0": {"method": "Our DFT code ran G₀W₀ from r²SCAN, without spin–orbit coupling, on the host's own cell, with a k-mesh of 3×3×3, and on the defect's closed shells, with the supercell's 80 sites and one k-point. A closed shell's quasiparticle gives the level with the atoms held, and our own code corrects that for the cell's size, taking its charge as a point. VASP's energy of the relaxation that follows is added where an electron leaves, and subtracted where one arrives. A level that takes several electrons at once is the mean of its steps. These levels weren't converged in the cell's size or checked against measurements, and a d or f level can depend strongly on the functional from which G₀W₀ starts.", "host's_gap_eV": 9.68, "levels": {"(+5/+4)": {"r²SCAN's_level_as_percent_of_HSE06's_gap": 13, "G₀W₀'s_level_above_its_valence_band_eV": 1.6, "as_percent_of_its_gap": 17, "steps": [{"from_charge": 5, "to_charge": 4, "G₀W₀'s_level_with_the_atoms_held_eV": 3.1, "r²SCAN's_relaxation_energy_eV": 1.48, "change_in_a_larger_supercell_eV": -0.02}]}, "(0/−1)": {"r²SCAN's_level_as_percent_of_HSE06's_gap": 39, "G₀W₀'s_level_above_its_valence_band_eV": 3.71, "as_percent_of_its_gap": 38, "steps": [{"from_charge": -1, "to_charge": 0, "G₀W₀'s_level_with_the_atoms_held_eV": 2.36, "r²SCAN's_relaxation_energy_eV": 1.36, "change_in_a_larger_supercell_eV": -0.01}]}}}}, "HSE06": {"method": {"name": "HSE06 supercell at one k-point, with the atoms relaxed from where r²SCAN left them after a search in PBEsol, and corrected for its size, with r²SCAN's changes of energy in a larger supercell of 190 atoms", "program": "Our DFT code, after the semilocal runs in VASP 6.6.1, with our own scripts for the search, the relaxations and the size correction", "known_error": "As it's run here, 22 levels of single acceptors were 0.12 eV from measured ones on average, or 29% of their mean depth. It gave no value for 2 more, which may be the harder ones. The tests of the method as it's run here weren't blind: the calculation, and our rules for which values count, were refined after results on those cases had been seen, though nothing was fitted to them."}, "values": {"host_band_gap_eV": 8.12, "stable_charges": null, "transition_levels": [{"charges": "+5/+4", "above_valence_band_eV": 1.15, "below_conduction_band_eV": 6.97}, {"charges": "+4/0", "above_valence_band_eV": null, "below_conduction_band_eV": null}, {"charges": "0/-1", "above_valence_band_eV": 2.94, "below_conduction_band_eV": 5.18}]}}, "DD-RSH-CAM": {"method": {"name": "DD-RSH-CAM supercell at one k-point, with the atoms relaxed from where r²SCAN left them after a search in PBEsol, and corrected for its size, with r²SCAN's changes of energy in a larger supercell of 190 atoms", "program": "Our DFT code, after the semilocal runs in VASP 6.6.1, with our own scripts for the search, the relaxations and the size correction", "known_error": "As it's run here, 20 levels of single acceptors were 0.53 eV from measured ones on average, or 122% of their mean depth, and mostly too deep. We count that as a miss. It gave no value for 4 more, which may be the harder ones. The tests of the method as it's run here weren't blind: the calculation, and our rules for which values count, were refined after results on those cases had been seen, though nothing was fitted to them."}, "values": {"host_band_gap_eV": 9.99, "stable_charges": null, "transition_levels": [{"charges": "+5/+4", "above_valence_band_eV": 2.35, "below_conduction_band_eV": 7.64}, {"charges": "+4/0", "above_valence_band_eV": null, "below_conduction_band_eV": null}, {"charges": "0/-1", "above_valence_band_eV": 4.37, "below_conduction_band_eV": 5.62}], "capture_of_a_carrier": {"charge_before": 0, "captures": "electron", "zero_phonon_line_eV": 5.62, "relaxation_energy_eV": 1.6, "mean_phonon_energy_meV": 82, "huang_rhys_factor": 19.6, "classical_barrier_to_nonradiative_capture_eV": 2.51, "emission_peak_if_radiative_eV": 4.01, "emission_width_at_300_K_eV": 0.89}}}}, "formation_energy_from_the_elements_in_mid_gap": {"about": "The guest comes from its element at 0 K, and any atom that it replaces returns to its own, so no compound limits their chemical potentials. The Fermi level is in the middle of HSE06's gap, and each method has its own lowest charge there. The elements have r²SCAN's structures and magnetic orders in each method, but for weak moments and moves worth under 0.05 eV, and any change that r²SCAN found in a larger supercell is added in each. Unless it's noted otherwise, the r²SCAN and rev-vdW-DF2 values are VASP's, shifted by our DFT code's difference from it on single points in r²SCAN. The HSE06 value comes from the same code and supercells as its levels, with no dispersion forces. The rev-vdW-DF2 value comes from single points in VASP on r²SCAN's structures and spins, at each charge within 0.5 eV of the lowest in r²SCAN. HSE06's and rev-vdW-DF2's formation energies haven't been checked against measurements.", "r²SCAN": {"program": "VASP, shifted towards our DFT code", "charge": -1, "energy_eV": 4.69}, "HSE06": {"program": "our DFT code", "charge": -1, "energy_eV": 4.55, "by_charge_with_fermi_level_at_valence_band_top_eV": {"0": 5.67, "−1": 8.61}}, "rev-vdW-DF2": {"program": "VASP, shifted towards our DFT code", "charge": -1, "energy_eV": 4.58}, "agreement": {"on_the_sign": "they agree", "spread_eV": 0.14, "spread_as_percent_of_the_mean_size": 3}}, "explaining_quantities": {"about": "These are for the first supercell, and the charges that came out stable, except those whose energy is only an estimate. Each functional relaxes from the last one's structure, and stops once it's predicted to gain under 8 meV more (16 in r²SCAN, after its first step), so distances may be a few hundredths of an Å off its own minimum, or still the last one's. One k-point can split bonds that should be equal, by as much as 6% for a soft centre in a narrow gap, and so a splitting of that size doesn't show a real distortion. A guest's move off its site may be false too. Orbitals are Kohn–Sham ones at the supercell's one k-point, which misses the band edges, and count from that functional's own valence-band top with no correction for the cell's charge, so they aren't transition levels. The nearest atoms needn't all be bonded.", "host_band_edges_on_r²SCAN's_structure_with_the_mean_potentials_aligned": {"r²SCAN": {"valence_band_top_eV": 0.0, "conduction_band_bottom_eV": 7.15}, "HSE06": {"valence_band_top_eV": -0.88, "conduction_band_bottom_eV": 7.23}}, "host_static_permittivity_in_r²SCAN_principal_values": [9.4, 9.4, 11.4], "r²SCAN": {"moments_and_shares": "within VASP's atomic spheres", "nearest_atoms_of_the_replaced_atom_Å": {"Al": [1.86, 1.86, 1.97, 1.97]}, "by_charge": {"+5": {"is_settled": false, "nearest_atoms_Å": {"O": [1.28, 1.28, 2.76, 2.76]}, "guest_off_its_site_Å": 1.49, "largest_move_of_a_host_atom_Å": 1.54, "the_cell's_moment_μB": 0, "highest_filled_orbital": {"eV": -0.17, "percent_on_the_guest": 0}, "lowest_empty_orbital": {"eV": 2.06, "percent_on_the_guest": 49}}, "+4": {"is_settled": false, "nearest_atoms_Å": {"O": [1.38, 1.38, 2.75, 2.76]}, "guest_off_its_site_Å": 1.43, "largest_move_of_a_host_atom_Å": 1.47, "the_cell's_moment_μB": 1, "moment_on_the_guest_μB": 0.52, "highest_filled_orbital": {"eV": 1.66, "percent_on_the_guest": 46}, "lowest_empty_orbital": {"eV": 4.1, "percent_on_the_guest": 61}}, "+1": {"is_settled": false, "nearest_atoms_Å": {"Al": [1.93, 1.93, 2.2, 2.21]}, "guest_off_its_site_Å": 0.17, "largest_move_of_a_host_atom_Å": 0.15, "the_cell's_moment_μB": 2, "moment_on_the_guest_μB": 1.04, "highest_filled_orbital": {"eV": -0.05, "percent_on_the_guest": 13}, "lowest_empty_orbital": {"eV": 1.23, "percent_on_the_guest": 57}}, "0": {"is_settled": false, "no_atom_moved_in_this_functional": true, "nearest_atoms_Å": {"Al": [1.88, 1.88, 2.0, 2.01]}, "guest_off_its_site_Å": 0.03, "largest_move_of_a_host_atom_Å": 0.06, "the_cell's_moment_μB": 1, "moment_on_the_guest_μB": 0.54, "highest_filled_orbital": {"eV": 0.42, "percent_on_the_guest": 43}, "lowest_empty_orbital": {"eV": 2.49, "percent_on_the_guest": 68}}, "-1": {"is_settled": false, "no_atom_moved_in_this_functional": true, "nearest_atoms_Å": {"Al": [1.82, 1.82, 1.89, 1.89]}, "guest_off_its_site_Å": 0.02, "largest_move_of_a_host_atom_Å": 0.06, "the_cell's_moment_μB": 0, "highest_filled_orbital": {"eV": 1.86, "percent_on_the_guest": 66}, "lowest_empty_orbital": {"eV": 8.18, "percent_on_the_guest": 1}}}}, "HSE06": {"moments_and_shares": "Hirshfeld's and Voronoi's, in our DFT code", "nearest_atoms_of_the_replaced_atom_Å": {"Al": [1.86, 1.86, 1.97, 1.97]}, "by_charge": {"+5": {"is_settled": false, "nearest_atoms_Å": {"O": [1.25, 1.25, 2.75, 2.76]}, "guest_off_its_site_Å": 1.52, "largest_move_of_a_host_atom_Å": 1.55, "the_cell's_moment_μB": 0, "highest_filled_orbital": {"eV": -0.18, "percent_on_the_guest": 0}, "lowest_empty_orbital": {"eV": 3.9, "percent_on_the_guest": 48}}, "+4": {"is_settled": false, "nearest_atoms_Å": {"O": [1.36, 1.36, 2.76, 2.77]}, "guest_off_its_site_Å": 1.45, "largest_move_of_a_host_atom_Å": 1.48, "the_cell's_moment_μB": 1, "moment_on_the_guest_μB": 0.59, "highest_filled_orbital": {"eV": 1.8, "percent_on_the_guest": 46}, "lowest_empty_orbital": {"eV": 5.58, "percent_on_the_guest": 57}}, "0": {"is_settled": false, "nearest_atoms_Å": {"Al": [1.9, 1.9, 2.02, 2.02]}, "guest_off_its_site_Å": 0.04, "largest_move_of_a_host_atom_Å": 0.06, "the_cell's_moment_μB": 1, "moment_on_the_guest_μB": 0.7, "highest_filled_orbital": {"eV": 0.62, "percent_on_the_guest": 48}, "lowest_empty_orbital": {"eV": 3.92, "percent_on_the_guest": 68}}, "-1": {"is_settled": false, "no_atom_moved_in_this_functional": true, "nearest_atoms_Å": {"Al": [1.82, 1.82, 1.89, 1.89]}, "guest_off_its_site_Å": 0.02, "largest_move_of_a_host_atom_Å": 0.06, "the_cell's_moment_μB": 0, "highest_filled_orbital": {"eV": 1.87, "percent_on_the_guest": 65}, "lowest_empty_orbital": {"eV": 9.17, "percent_on_the_guest": 1}}}}, "DD-RSH-CAM": {"moments_and_shares": "Hirshfeld's and Voronoi's, in our DFT code", "nearest_atoms_of_the_replaced_atom_Å": {"Al": [1.86, 1.86, 1.97, 1.97]}, "by_charge": {"+5": {"is_settled": false, "nearest_atoms_Å": {"O": [1.23, 1.23, 2.75, 2.75]}, "guest_off_its_site_Å": 1.55, "largest_move_of_a_host_atom_Å": 1.56, "the_cell's_moment_μB": 0, "highest_filled_orbital": {"eV": -0.22, "percent_on_the_guest": 0}, "lowest_empty_orbital": {"eV": 6.35, "percent_on_the_guest": 50}}, "+4": {"is_settled": false, "nearest_atoms_Å": {"O": [1.35, 1.35, 2.78, 2.79]}, "guest_off_its_site_Å": 1.48, "largest_move_of_a_host_atom_Å": 1.49, "the_cell's_moment_μB": 1, "moment_on_the_guest_μB": 0.63, "highest_filled_orbital": {"eV": 1.71, "percent_on_the_guest": 45}, "lowest_empty_orbital": {"eV": 8.2, "percent_on_the_guest": 58}}, "0": {"is_settled": false, "nearest_atoms_Å": {"Al": [1.9, 1.9, 2.03, 2.03]}, "guest_off_its_site_Å": 0.05, "largest_move_of_a_host_atom_Å": 0.07, "the_cell's_moment_μB": 1, "moment_on_the_guest_μB": 0.73, "highest_filled_orbital": {"eV": 0.72, "percent_on_the_guest": 50}, "lowest_empty_orbital": {"eV": 6.34, "percent_on_the_guest": 68}}, "-1": {"is_settled": false, "no_atom_moved_in_this_functional": true, "nearest_atoms_Å": {"Al": [1.82, 1.82, 1.89, 1.89]}, "guest_off_its_site_Å": 0.02, "largest_move_of_a_host_atom_Å": 0.06, "the_cell's_moment_μB": 0, "highest_filled_orbital": {"eV": 2.12, "percent_on_the_guest": 66}, "lowest_empty_orbital": {"eV": 11.13, "percent_on_the_guest": 1}}}}}, "structure": {"host": {"relaxed_in": "r²SCAN", "relaxed_by": "our DFT code", "cell": {"a": 4.759, "c": 12.996}, "sites": [["Al", "12c", 0, 0, 0.1481], ["O", "18e", 0.3064, 0, 0.25]], "starting_structure": "a measured one from the Crystallography Open Database"}, "defect_in_r²SCAN": {"supercell_vectors_Å": [[-4.759, -8.244, 0.0], [-9.519, 0.0, 0.0], [-4.759, -2.748, -8.664]], "the_16_nearest_atoms_from_the_guest_by_charge_Å": {"+5, not settled": [["O", -0.7, -1.07, -0.05], ["O", -0.7, 1.07, 0.04], ["O", 0.77, 1.48, 2.19], ["O", 0.96, 1.38, -2.19], ["O", 0.96, -1.39, 2.18], ["O", -1.65, -0.12, 2.21], ["O", -1.65, 0.11, -2.21], ["O", 0.77, -1.48, -2.2], ["Al", 0.03, -0.01, 2.86], ["Al", 0.03, 0.0, -2.87], ["Al", 0.1, 2.75, 0.92], ["Al", 0.1, -2.76, -0.93], ["Al", -2.44, 1.32, -0.93], ["Al", -2.44, -1.33, 0.93], ["Al", 2.45, 1.52, -1.0], ["Al", 2.45, -1.53, 1.0]], "+4, not settled": [["O", -0.78, -1.14, -0.02], ["O", -0.78, 1.14, 0.05], ["O", 0.71, -1.49, -2.2], ["O", 0.91, 1.41, -2.19], ["O", 0.71, 1.49, 2.22], ["O", 0.91, -1.41, 2.21], ["Al", -0.03, 0.01, -2.78], ["Al", -0.03, -0.01, 2.81], ["O", -1.72, 0.12, -2.22], ["O", -1.72, -0.12, 2.24], ["Al", 0.0, -2.69, -0.88], ["Al", 0.0, 2.69, 0.9], ["Al", -2.43, 1.32, -0.89], ["Al", -2.43, -1.32, 0.91], ["Al", 2.38, 1.51, -0.97], ["Al", 2.38, -1.51, 0.99]], "+1, not settled": [["Al", 0.8, -1.48, 0.93], ["Al", 0.8, 1.49, -0.93], ["Al", -1.69, 0.04, -1.41], ["Al", -1.69, -0.04, 1.41], ["O", -2.3, -1.23, 0.01], ["O", -2.3, 1.23, -0.01], ["O", 1.48, 0.13, -2.16], ["O", 1.48, -0.12, 2.17], ["O", -0.7, -1.38, 2.19], ["O", -0.71, 1.39, -2.18], ["O", -0.87, -1.44, -2.12], ["O", -0.87, 1.45, 2.12], ["O", 2.4, 1.27, -0.01], ["O", 2.41, -1.27, 0.02], ["O", 0.03, -2.88, 0.02], ["O", 0.03, 2.88, -0.01]], "0, not settled": [["Al", 0.92, 1.39, -0.87], ["Al", 0.92, -1.39, 0.88], ["Al", -1.51, 0.05, -1.32], ["Al", -1.51, -0.06, 1.32], ["O", -2.25, 1.27, 0.0], ["O", -2.25, -1.27, 0.0], ["O", -0.57, 1.39, -2.19], ["O", -0.57, -1.39, 2.2], ["O", -0.75, 1.45, 2.13], ["O", -0.75, -1.45, -2.13], ["O", 1.63, 0.12, -2.18], ["O", 1.64, -0.12, 2.19], ["O", 2.56, 1.27, -0.01], ["O", 2.56, -1.27, 0.01], ["O", 0.16, -2.86, 0.01], ["O", 0.16, 2.86, -0.01]], "-1, not settled": [["Al", 0.93, -1.35, 0.8], ["Al", 0.92, 1.34, -0.8], ["Al", -1.38, -0.01, 1.29], ["Al", -1.38, 0.01, -1.29], ["O", -2.21, 1.29, 0.01], ["O", -2.21, -1.29, -0.01], ["O", -0.52, -1.4, 2.2], ["O", -0.52, 1.4, -2.2], ["O", -0.72, 1.51, 2.2], ["O", -0.72, -1.51, -2.2], ["O", 1.7, 0.11, -2.2], ["O", 1.7, -0.11, 2.2], ["O", 0.21, -2.89, 0.0], ["O", 0.21, 2.89, 0.0], ["O", 2.62, 1.27, 0.0], ["O", 2.62, -1.27, 0.0]]}}}, "notes": {"on all the methods": ["Charges from +5 to −1 were calculated, in a supercell of 80 atoms whose images lie 9.5 Å apart. There, at one mean-value k-point, away from Γ, VASP relaxed 104 defect structures with PBEsol, and then, with r²SCAN, the best at each charge that the defect held. A relaxation stops, often at its first step in the second functional, once it is predicted to gain under 4 meV more in the first or 8 meV in the second (16 after its first step), and that gain is counted. One that runs out of steps may have up to 50 meV left. The size correction (after Kumagai and Oba) uses a static permittivity of 9.4 to 11.4 by axis. Of the structures in PBEsol, 40 began from random distortions, at charges of +4, +3, +2, +1, 0 and −1, and 15 of these came to no usable end. Where PBEsol left other forms near the best there, the lowest few were relaxed in r²SCAN too. Last, 13 in PBEsol began from the best structure of a nearby charge, which led to a lower state at a charge of +4. That stage, with its finds carried to nearby charges, lowered the first supercell's own state by 3.51 eV at +5, 1.68 eV at +4 and 0.10 eV at +3.", "No charge more positive than +5 was calculated, though it may reach one, so a level may be missing, and the formation energy too high.", "Only the nearest neighbours are listed, so longer bonds may be left out.", "Every value leaves out spin–orbit coupling, which in r²SCAN hardly changes the host's gap.", "The host was relaxed with its symmetry kept. On a coarser k-mesh that both codes took, VASP's gap with the supercell's PAW files differs from our DFT code's in HSE06 by −0.025 eV (−0.3%), and in DD-RSH-CAM by −0.117 eV (−1.2%). The conduction-band bottom is set by our DFT code's gap, so depths below it from VASP's cells would change by as much against VASP's own.", "DD-RSH-CAM's share of exact exchange comes from the electronic permittivity in r²SCAN, and wasn't made self-consistent. Fitted to the screening in the random-phase approximation on r²SCAN's bands, its inverse range is 1.56 Å⁻¹.", "The search can still miss a lower structure. In 91 settled defects of a random sample, twelve further random starting structures at each charge that they held lowered the least energy at some Fermi level by over 0.1 eV in 11, in r²SCAN's first supercell. The median of those falls was 0.4 eV (17% of the gap), and the largest 1.9 eV. Counting unstable charges too, 27 of 424 states fell by over 0.1 eV. This record's values include no such further random structures.", "At a charge of +3, the search's last stage replaced its earlier state, for a gain of under 0.5 eV. That earlier state could still be the lower in a larger supercell or a hybrid.", "To scale any error here, 0.1 eV is 1.2% of this crystal's gap in HSE06. The tests and other runs of ours that the methods' notes cite mostly used earlier builds of the programs."], "on r²SCAN": ["Aligned by the mean electrostatic potential, HSE06's valence-band top lies 0.88 eV below r²SCAN's, and its conduction-band bottom 0.07 eV above r²SCAN's, whose gap is 7.15 eV with the supercell's settings. Unless it is said below, a deep level stays put while those edges move, so its depth changes by that edge's shift.", "With r²SCAN, VASP also relaxed the states that are stable or nearly so in a larger supercell, of 190 atoms whose images lie 12.7 Å apart, and corrected them likewise. That changed their energies by −0.05 eV at +5, −0.07 eV at +4, −0.05 eV at +3, +0.08 eV at +2, −0.01 eV at +1, 0.00 eV at 0 and −0.01 eV at −1. The results include those changes, while the structures and the relaxation that follows a capture are the first cell's. Any other charge takes the change of the nearest one that was repeated. Counting from the valence-band top, the first cell alone gave (+5/+4) at 1.06 eV; (+4/+1) at 1.22 eV; (+1/0) at 1.39 eV; (0/−1) at 3.15 eV. Not all of that is settled.", "At a charge of −1, it has 4 Al at 1.82 to 1.89 Å, where O had 4 Al at 1.86 to 1.97 Å. At a charge of 0, with one unpaired electron and 76% of the atoms' spin on one N, it has 4 Al at 1.88 to 2.01 Å, where O had 4 Al at 1.86 to 1.97 Å. At a charge of +1, with two unpaired electrons and 68% of the atoms' spin on one N, it has 4 Al at 1.93 to 2.21 Å, where O had 4 Al at 1.86 to 1.97 Å. At a charge of +4, with one unpaired electron and 66% of the atoms' spin on one N, it has 2 O at 1.38 Å, where O had 4 Al at 1.86 to 1.97 Å (of which 4 Al are now 2.78 to 2.99 Å away), and lies 1.4 Å off the site, and 2 Al atoms have moved 1.5 Å away from the defect's site. At a charge of +5, it has 2 O at 1.28 Å, where O had 4 Al at 1.86 to 1.97 Å (of which 4 Al are now 2.86 to 3.06 Å away), and lies 1.5 Å off the site, and 2 Al atoms have moved 1.5 Å away from the defect's site.", "At a charge of +3 it or the atoms near it can rearrange, but the best such structure that was found misses being stable by 0.53 eV where it comes nearest: it has 2 O at 1.49 Å and 2 Al at 1.90 Å, where O had 4 Al at 1.86 to 1.97 Å (of which 2 Al are now 3.10 Å away), and lies 1.4 Å off the site.", "Of that relaxation, 0.49 eV is the correction for the cell's size, mostly for the ions' polarisation beyond it. The motion and its forces are only those within the cell. By the forces that set off that motion, the phonons' mean energy is 82 meV, and so the Huang–Rhys factor is 17. That makes the band 0.79 eV wide at half its height in the cold, and 0.82 eV at 300 K. The two states' parabolas cross 2.3 eV up, which is the classical barrier to capture without light. Any error in HSE06's gap passes into these energies. Stiff modes rule the phonons' mean energy, so the Huang–Rhys factor is a lower bound. In our tests of an earlier version of this method in GaN, emission peaks were 0.15 to 0.9 eV too low, or 4 to 26% of its gap.", "At a charge of +5 the correction for the cell's size is 4.1 eV. It takes the charge as a point, and hasn't been tested here at so high a charge, so what rests on that state is less sure than usual.", "The closed shell at a charge of +3 came out unstable beside a stable open one, from whose structure it may not have been started. So a lower form or spin of it may have been missed, and its energy and levels aren't settled.", "These numbers aren't settled, and are only for information. The charges that came out stable are +5, +4, +1, 0 and −1. With the Fermi level at the valence-band top, the formation energy came out at −0.74 eV at a charge of +3. Counted from the valence-band top, the runs put the level (+4/+1) at 1.24 eV.", "N₂ and O₂ are taken as no richer than at 1000 K and 1 bar, and all else is at 0 K. With the Fermi level less than 0.71 eV above the valence-band top, or less than 2.36 eV below the conduction-band bottom, its energy is below zero, so it would form until it had pushed the Fermi level back.", "The size correction reaches 4.1 eV in the first supercell, so the energy at a charge of +5, +4 and +3 is less sure. HSE06 often makes so wide a gap too narrow, by a few tenths of an eV or, in the widest, by over 2 eV, so levels may lie further from one edge or both than is given, and one just inside the true gap may be missed. The edges' error also passes into the formation energies of charged states, and of those with a shallow or localised carrier.", "The chemical potentials rest on energies at 0 K in r²SCAN, by our DFT code, of the elements, the host and any competing phases, each relaxed within its symmetry and searched for lower magnetic states in small cells. Those phases were picked from lists of known and predicted crystals by earlier calculations and learned potentials' estimates, so one may have been missed. Unmeasured cells that seem to be only the host with a little of the guest weren't counted."], "on HSE06": ["Our DFT code then relaxed the perfect cell and eight of the defect's structures in HSE06, on the same lattice. The perfect cell's atoms hardly moved. The valence-band top and the gap of 8.12 eV are HSE06's by our DFT code for the crystal's own cell, whose atoms were relaxed likewise, but on a k-mesh and with its symmetry kept. That widened the gap by 0.01 eV.", "The study in r²SCAN has these doubts. The closed shell at a charge of +3 came out unstable beside a stable open one, from whose structure it may not have been started. So a lower form or spin of it may have been missed, and its energy and levels aren't settled. The hybrid started only from its structures, so a level beside a charge of +3 isn't settled here either.", "At each structure's end our DFT code searched for a lower electronic state, with the net spin free. The atoms were held in that search, so it can miss a state that is lower only once they have moved. For the states that count it found none more than 0.03 eV lower.", "With r²SCAN, VASP also relaxed the states that are stable or nearly so in a larger supercell, of 190 atoms whose images lie 12.7 Å apart, and corrected them likewise. That changed their energies by −0.05 eV at +5, −0.07 eV at +4, −0.05 eV at +3, +0.08 eV at +2, −0.01 eV at +1, 0.00 eV at 0 and −0.01 eV at −1. HSE06 wasn't run in that cell, and its energies at those charges are given the same changes. Any other charge takes the change of the nearest one that was repeated.", "Counting from the valence-band top, the study from r²SCAN's energies, in HSE06's gap of 8.11 eV on r²SCAN's structure, has (+5/+4) at 1.05 eV; (+4/+1) at 1.24 eV; (+1/0) at 1.40 eV; (0/−1) at 3.15 eV. Not all of that study's levels are settled.", "At a charge of −1, it has 4 Al at 1.82 to 1.89 Å, where O had 4 Al at 1.86 to 1.97 Å. At a charge of 0, with one unpaired electron and 70% of the atoms' spin on one N, it has 4 Al at 1.90 to 2.02 Å, where O had 4 Al at 1.86 to 1.97 Å. At a charge of +4, with one unpaired electron and 59% of the atoms' spin on one N, it has 2 O at 1.36 Å, where O had 4 Al at 1.86 to 1.97 Å (of which 4 Al are now 2.79 to 3.01 Å away), and lies 1.4 Å off the site, and 2 Al atoms have moved 1.5 Å away from the defect's site. At a charge of +5, it has 2 O at 1.25 Å, where O had 4 Al at 1.86 to 1.97 Å (of which 4 Al are now 2.87 to 3.09 Å away), and lies 1.5 Å off the site, and 2 Al atoms have moved 1.5 to 1.6 Å away from the defect's site.", "At a charge of +3 it can rearrange, but the best such structure that was found misses being stable by 0.46 eV where it comes nearest: it has 2 O at 1.46 Å and 2 Al at 1.91 Å, where O had 4 Al at 1.86 to 1.97 Å (of which 2 Al are now 3.12 Å away), and lies 1.5 Å off the site.", "The defect's own relaxation in HSE06 gained 0.06 eV at +5, 0.03 eV at +4, 0.03 eV at +3, 0.03 eV at +2, 0.02 eV at +1, 0.01 eV at 0 and 0.00 eV at −1.", "Of that relaxation, 0.51 eV is the correction for the cell's size, mostly for the ions' polarisation beyond it. The motion and its forces are only those within the cell. By the forces that set off that motion, the phonons' mean energy is 82 meV, and so the Huang–Rhys factor is 20. That makes the band 0.85 eV wide at half its height in the cold, and 0.89 eV at 300 K. The two states' parabolas cross 2.0 eV up, which is the classical barrier to capture without light. Any error in HSE06's gap passes into these energies. Stiff modes rule the phonons' mean energy, so the Huang–Rhys factor is a lower bound. This hybrid's light, as it's calculated here, wasn't checked against measurement.", "At a charge of +5 the correction for the cell's size is 4.0 eV. It takes the charge as a point, and hasn't been tested here at so high a charge, so what rests on that state is less sure than usual.", "HSE06 often makes so wide a gap too narrow, by a few tenths of an eV or, in the widest, by over 2 eV, so levels may lie further from one edge or both than is given, and one just inside the true gap may be missed."], "on DD-RSH-CAM": ["Our DFT code then relaxed the perfect cell and eight of the defect's structures in DD-RSH-CAM, on the same lattice. The perfect cell's atoms hardly moved. The valence-band top and the gap of 9.99 eV are DD-RSH-CAM's by our DFT code for the crystal's own cell, whose atoms were relaxed likewise, but on a k-mesh and with its symmetry kept. That widened the gap by 0.01 eV. DD-RSH-CAM's share of exact exchange falls from 100% at short range to 32% at long range, which is the inverse of the crystal's electronic permittivity, and is half way between at 0.3 Å.", "The study in r²SCAN has these doubts. The closed shell at a charge of +3 came out unstable beside a stable open one, from whose structure it may not have been started. So a lower form or spin of it may have been missed, and its energy and levels aren't settled. The hybrid started only from its structures, so a level beside a charge of +3 isn't settled here either.", "At each structure's end our DFT code searched for a lower electronic state, with the net spin free. The atoms were held in that search, so it can miss a state that is lower only once they have moved. For the states that count it found none more than 0.03 eV lower.", "With r²SCAN, VASP also relaxed the states that are stable or nearly so in a larger supercell, of 190 atoms whose images lie 12.7 Å apart, and corrected them likewise. That changed their energies by −0.05 eV at +5, −0.07 eV at +4, −0.05 eV at +3, +0.08 eV at +2, −0.01 eV at +1, 0.00 eV at 0 and −0.01 eV at −1. DD-RSH-CAM wasn't run in that cell, and its energies at those charges are given the same changes. Any other charge takes the change of the nearest one that was repeated.", "As the Fermi level rises through the gap, the defect's charge seems to go from +5 to +4, then 0, then −1. (+5/+4) lies 2.35 eV above the valence-band top and 7.64 eV below the conduction-band bottom. (+4/0) isn't settled, and came out 2.69 eV above the valence-band top and 7.30 eV below the conduction-band bottom. It takes more than one electron at once (negative U), and there the charge +3 lies 0.38 eV higher, +2 lies 0.40 eV higher and +1 lies 0.08 eV higher. (0/−1) lies 4.37 eV above the valence-band top and 5.62 eV below the conduction-band bottom.", "Counting from the valence-band top, the study from r²SCAN's energies, in HSE06's gap of 8.1 eV, has (+5/+4) at 1.05 eV; (+4/+1) at 1.24 eV; (+1/0) at 1.40 eV; (0/−1) at 3.15 eV. Not all of that study's levels are settled.", "At a charge of −1, it has 4 Al at 1.82 to 1.89 Å, where O had 4 Al at 1.86 to 1.97 Å. At a charge of 0, with one unpaired electron and 73% of the atoms' spin on one N, it has 4 Al at 1.90 to 2.03 Å, where O had 4 Al at 1.86 to 1.97 Å. At a charge of +4, with one unpaired electron and 63% of the atoms' spin on one N, it has 2 O at 1.35 Å, where O had 4 Al at 1.86 to 1.97 Å (of which 4 Al are now 2.81 to 3.07 Å away), and lies 1.5 Å off the site, and 2 Al atoms have moved 1.5 Å away from the defect's site. At a charge of +5, it has 2 O at 1.23 Å, where O had 4 Al at 1.86 to 1.97 Å (of which 4 Al are now 2.88 to 3.13 Å away), and lies 1.5 Å off the site, and 2 Al atoms have moved 1.6 Å away from the defect's site.", "At a charge of +3 it can rearrange, but the best such structure that was found misses being stable by 0.38 eV where it comes nearest: it has 2 O at 1.44 Å and 2 Al at 1.90 Å, where O had 4 Al at 1.86 to 1.97 Å (of which 2 Al are now 3.18 Å away), and lies 1.5 Å off the site.", "The defect's own relaxation in DD-RSH-CAM gained 0.17 eV at +5, 0.08 eV at +4, 0.07 eV at +3, 0.08 eV at +2, 0.08 eV at +1, 0.02 eV at 0 and 0.00 eV at −1.", "At a charge of 0 the defect can capture an electron from the conduction-band bottom, which frees 5.62 eV. The atoms then move, by 1.5 amu^½ Å in mass-weighted distance, and give 1.60 eV to phonons, so the emission peaks at 4.01 eV. Of that relaxation, 0.51 eV is the correction for the cell's size, mostly for the ions' polarisation beyond it. The motion and its forces are only those within the cell. By the forces that set off that motion, the phonons' mean energy is 82 meV, and so the Huang–Rhys factor is 20. That makes the band 0.85 eV wide at half its height in the cold, and 0.89 eV at 300 K. The two states' parabolas cross 2.5 eV up, which is the classical barrier to capture without light. Any error in DD-RSH-CAM's gap passes into these energies. Stiff modes rule the phonons' mean energy, so the Huang–Rhys factor is a lower bound. This hybrid's light, as it's calculated here, wasn't checked against measurement.", "At a charge of +5 the correction for the cell's size is 4.0 eV. It takes the charge as a point, and hasn't been tested here at so high a charge, so what rests on that state is less sure than usual.", "In our tests on oxides of Zn, Cd or main-group metals, DD-RSH-CAM's gap was usually wider than the measured one, in nine of them by 0.7 eV on average. So this gap may be too wide, and levels may lie nearer one edge or both than is given."]}, "run_times": ["HSE06 single point, with a search for lower states, in our DFT code (80 atoms): 145 s on 8 vCPUs (AMD EPYC).", "HSE06 relaxation, with a search for lower states, in our DFT code, 8 runs (80 atoms): 12 to 32 s each on one H200.", "HSE06 band edges of the host in our DFT code (10 atoms): 10 s on 16 vCPUs (AMD EPYC).", "HSE06 relaxation of the host's own cell in our DFT code (10 atoms): 27 s on 8 vCPUs (Intel Xeon).", "HSE06 band edges of the host in our DFT code (10 atoms): 23 s on 8 vCPUs (AMD EPYC).", "HSE06 relaxation, with a search for lower states, in our DFT code (80 atoms): 312 s on 8 vCPUs (AMD EPYC).", "DD-RSH-CAM single point, with a search for lower states, in our DFT code (80 atoms): 190 s on 8 vCPUs (AMD EPYC).", "DD-RSH-CAM relaxation, with a search for lower states, in our DFT code, 8 runs (80 atoms): 11 to 38 s each on one H200.", "DD-RSH-CAM band edges of the host in our DFT code (10 atoms): 16 s on 16 vCPUs (AMD EPYC).", "DD-RSH-CAM relaxation of the host's own cell in our DFT code (10 atoms): 128 s on 8 vCPUs (Intel Xeon).", "DD-RSH-CAM band edges of the host in our DFT code (10 atoms): 110 s on 8 vCPUs (Intel Xeon).", "DD-RSH-CAM relaxation, with a search for lower states, in our DFT code (80 atoms): 579 s on 8 vCPUs (Intel Xeon).", "HSE06 single point, with a search for lower states, in our DFT code (80 atoms): 11 s on one H200.", "DD-RSH-CAM single point, with a search for lower states, in our DFT code (80 atoms): 15 s on one H200.", "HSE06 single point of a reference in our DFT code, 2 runs (2 atoms): 6 to 10 s each on 8 vCPUs (AMD EPYC).", "r²SCAN single point, with a search for lower states, in our DFT code, 6 runs (80 atoms): 23 to 95 s each on 8 vCPUs (AMD EPYC, Intel Xeon).", "r²SCAN single point of a reference in our DFT code, 2 runs (2 atoms): 3 to 9 s each on 8 vCPUs (AMD EPYC).", "G₀W₀ of the host in our DFT code (10 atoms): 29 s on 16 vCPUs (Intel Xeon).", "G₀W₀ of a doped supercell in our DFT code, 2 runs (80 atoms): 47 to 59 s each on 16 vCPUs (AMD EPYC)."]}